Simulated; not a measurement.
{"reaction": "Ti(MeCp)Br3 → Ti(MeCp)Br2 + Br", "what": "Loss of Br from tribromo(methylcyclopentadienyl)titanium as a radical, in the gas", "ligands": {"MeCp": "methylcyclopentadienyl"}, "about": "Each species is calculated as one uncharged molecule in vacuum, in its lowest form found, whatever its form in a real solid, liquid or vapour. Molecules are chosen to fill series, and some have never been made.", "series": ["Loss of Br from M(MeCp)Br3 as a radical, in the gas", "Loss of X from Ti(MeCp)X3 as a radical, in the gas", "Loss of Br from TiBr3Z as a radical, in the gas"], "method": {"program": "The DFT code, in Gaussian basis sets, with all electrons and scalar relativity (X2C).", "structures": "Shapes, conformers and spins were searched with the learned potential OrbMol-v2. The lowest few of each spin were then relaxed in PBE0-D3(BJ), which also gave the harmonic vibrations. That used x2c-TZVPPall on C and H, and the energies' basis on other atoms.", "energies": "Single points on those structures, each with a search for lower electronic states, in x2c-TZVPPall (quadruple zeta from K on) with added diffuse functions, and with no counterpoise correction. Open shells are unrestricted, and so is a singlet where that lowers it. Each species has the spin that is lowest in ωB97M-V, which is the main method. ωB97M(2) is a double hybrid. Its second-order term can fail badly for a partly filled d shell, above all in the first row.", "CCSD(T)": "On restricted Hartree–Fock orbitals, in x2c-TZVPPall, plus MP2's change on going to x2c-QZVPPall with added diffuse functions. Hf to Hg instead have cc-pwCVTZ-PP and cc-pwCVQZ-PP, with core potentials. The valence is correlated, with any shells just under it, and the rest is frozen. It isn't extrapolated to a complete basis.", "thermal_terms": "An ideal gas at 1 bar, of rigid rotors with PBE0-D3(BJ)'s unscaled harmonic vibrations. The entropy of modes under about 100 cm⁻¹ is damped by Grimme's formula. Only one conformer counts, so entropies and free energies of floppy molecules are rough. All the methods share these terms, and the spin–orbit shift.", "charges_and_bond_orders": "Intrinsic charges and spin populations come from the DFT code's own form of intrinsic atomic orbitals, and bond orders are Wiberg–Mayer indices in similar orbitals.", "spin_orbit_coupling": "Only degenerate radicals' first-order lowering is counted, from their PBE0 orbitals, or for a free atom from the DFT code's built-in PBE atom."}, "check_against_measurements": "On 30 measured transition metals' bond enthalpies (nearly all to F, Cl or methyl, and none of them to Zr or Hf), ωB97M-V is off by a mean of 18 kJ/mol (4.8%), and passes the marks that were set beforehand. Its changes between like molecules are 23% off, and 47 of the 49 clear ones have the right sign. The other methods' mean errors are PBE0-D3(BJ) 3.7%, r²SCAN-D4 6.2%, ωB97M(2) 5.3%, CCSD(T) 3.8% on 25. CCSD(T)'s leaves out 1 case with a free Cu atom or opposed spins, withheld by a rule made after this check showed that such values can be far off.", "check_of_the_search": "Of 139 random reactions that were searched again, with 2.5 times the effort and other random starts, 0 of 263 species and 2 of 32 saddles came out over 4 kJ/mol lower. The largest fall in a barrier was 41 kJ/mol (13%). The reaction enthalpies moved by a mean of 0.1 kJ/mol (0.04%). That leaves out 1 whose repeat hadn't ended.", "doubts": ["Some of these results are doubtful; see the notes after them."], "products_less_reactants": {"enthalpy_at_298_K_kJ_per_mol": {"ωB97M-V": 256.6, "PBE0-D3(BJ)": 283.6, "r²SCAN-D4": 312.2, "ωB97M(2)": 306.0, "CCSD(T)": 300.0}, "agreement": "The 5 values agree on its sign. They span 56 kJ/mol, or 22% of ωB97M-V's.", "its_parts_kJ_per_mol": {"ωB97M-V electronic energy": 275.2, "spin–orbit shift": -15.4, "PBE0-D3(BJ) zero-point energy": -4.9, "heating to 298 K": 1.7}, "PBE0-D3(BJ)_entropy_at_298_K_J_per_mol_K": 151, "ωB97M-V_Gibbs_energy_at_1_bar_kJ_per_mol": {"298 K": 211, "500 K": 181, "700 K": 150}, "D3(BJ)_dispersion's_part_of_PBE0's_value_kJ_per_mol": 16.5}, "the_broken_bond_in_PBE0-D3(BJ)": {"ligand": "Br", "distances_Å": {"Ti–Br": 2.373}, "bond_order": 0.98, "relaxed_force_constant_N_per_m": 174, "ligand's_intrinsic_charge_e": -0.34, "ligand's_Bader_charge_e": -0.54, "electronic_energy_to_part_the_unrelaxed_fragments_kJ_per_mol": 342, "their_relaxation_afterwards_kJ_per_mol": {"the rest": -39, "the ligand": 0}}, "ceilings_on_the_rate": {"method": "A rough ceiling, as no path was searched: the equilibrium constant, times the rate at which the two products would rejoin if every collision of hard spheres 5 Å across did so, and at most kT/h. A barrier to rejoining, a change of spin or the need to line up makes the real rate lower, perhaps by powers of ten. It's the forward rate alone, in the high-pressure limit, so a small molecule at a reactor's pressure can be far slower, and a surface far faster. The rates aren't checked against measurements, and an error of 10 kJ/mol changes one 8-fold at 300 °C. The methods share their entropies, whose error can be tenfold too, and isn't in the spread.", "200 °C": {"log10_of_the_rate_per_s": {"ωB97M-V": -10.7, "PBE0-D3(BJ)": -13.7, "r²SCAN-D4": -16.8, "ωB97M(2)": -16.2, "CCSD(T)": -15.5}, "spread_across_methods_in_powers_of_ten": 6.1, "in_ωB97M-V": {"set_by": "the products' parting", "ΔH_kJ_per_mol": 256, "log10_of_the_prefactor_of_exp(−ΔH/RT)_per_s": 17.6}}, "300 °C": {"log10_of_the_rate_per_s": {"ωB97M-V": -5.8, "PBE0-D3(BJ)": -8.3, "r²SCAN-D4": -10.9, "ωB97M(2)": -10.3, "CCSD(T)": -9.7}, "spread_across_methods_in_powers_of_ten": 5.1, "in_ωB97M-V": {"set_by": "the products' parting", "ΔH_kJ_per_mol": 256, "log10_of_the_prefactor_of_exp(−ΔH/RT)_per_s": 17.5}}, "400 °C": {"log10_of_the_rate_per_s": {"ωB97M-V": -2.3, "PBE0-D3(BJ)": -4.4, "r²SCAN-D4": -6.7, "ωB97M(2)": -6.2, "CCSD(T)": -5.7}, "spread_across_methods_in_powers_of_ten": 4.3, "in_ωB97M-V": {"set_by": "the products' parting", "ΔH_kJ_per_mol": 256, "log10_of_the_prefactor_of_exp(−ΔH/RT)_per_s": 17.5}}}, "species": [{"species": "Ti(MeCp)Br3", "name": "tribromo(methylcyclopentadienyl)titanium", "formula": "C6H7Br3Ti", "spin": "singlet", "starts_relaxed": {"by the learned potential": 24, "by DFT, until clearly higher": 2}, "in_PBE0-D3(BJ)": {"bonds_to_the_centre": [{"ligand": "MeCp", "count": 1, "binds": "by 5 of its 5 possible donor atoms", "distances_Å": {"Ti–C": [2.328, 2.329, 2.342, 2.342, 2.352]}, "sum_of_those_bonds'_orders": 1.39, "ligand's_intrinsic_charge_e": -0.1}, {"ligand": "Br", "count": 3, "distances_Å": {"Ti–Br": 2.373}, "bond_order": 0.98, "relaxed_force_constant_N_per_m": 174, "ligand's_intrinsic_charge_e": -0.34}], "angles_degrees": {"Br–Ti–Br": [103, 104], "Br–Ti–MeCp": [115]}, "centre's_charge_e": {"intrinsic": 1.1, "Bader": 1.88}, "dipole_moment_D": 4.68, "highest_filled_level_eV": -7.45, "orbital_gap_eV": 4.57, "zero_point_energy_kJ_per_mol": 305.1, "entropy_at_298_K_J_per_mol_K": 474, "strongest_harmonic_infrared_bands_[cm⁻¹,km/mol]": [[280, 27], [328, 49], [379, 64], [444, 44], [852, 88]], "atoms_Å": "Ti 0.000 0.000 0.000; C -1.323 1.639 1.024; C -1.638 0.403 1.639; C -2.951 -0.295 1.602; C -0.465 -0.041 2.295; C 0.559 0.898 2.074; C 0.026 1.942 1.285; H -1.997 2.223 0.419; H -2.823 -1.375 1.674; H -3.573 0.028 2.441; H -3.488 -0.073 0.680; H -0.366 -0.970 2.833; H 1.583 0.814 2.402; H 0.573 2.791 0.907; Br -1.382 0.383 -1.890; Br -0.005 -2.366 0.181; Br 2.180 0.511 -0.767"}}, {"species": "Ti(MeCp)Br2", "name": "dibromo(methylcyclopentadienyl)titanium", "formula": "C6H7Br2Ti", "spin": "doublet", "⟨S²⟩_in_ωB97M-V": 0.754, "starts_relaxed": {"by the learned potential": 24, "by DFT, until clearly higher": 2}, "in_PBE0-D3(BJ)": {"bonds_to_the_centre": [{"ligand": "MeCp", "count": 1, "binds": "by 5 of its 5 possible donor atoms", "distances_Å": {"Ti–C": [2.3, 2.305, 2.318, 2.343, 2.37]}, "sum_of_those_bonds'_orders": 1.31, "ligand's_intrinsic_charge_e": -0.26}, {"ligand": "Br", "count": 2, "distances_Å": {"Ti–Br": 2.388}, "bond_order": 0.9, "relaxed_force_constant_N_per_m": 173, "ligand's_intrinsic_charge_e": -0.43}], "angles_degrees": {"Br–Ti–Br": [115], "Br–Ti–MeCp": [121, 125]}, "centre's_charge_e": {"intrinsic": 1.12, "Bader": 1.67}, "centre's_intrinsic_spin_population": 1.07, "dipole_moment_D": 4.06, "highest_filled_level_eV": -6.56, "orbital_gap_eV": 4.09, "zero_point_energy_kJ_per_mol": 300.2, "entropy_at_298_K_J_per_mol_K": 450, "strongest_harmonic_infrared_bands_[cm⁻¹,km/mol]": [[358, 24], [387, 36], [435, 54], [830, 85], [3053, 17]], "atoms_Å": "Ti 0.000 0.000 0.000; C -0.541 2.035 -0.967; C 0.794 2.172 -0.519; C 1.291 3.131 0.506; C 1.569 1.230 -1.231; C 0.728 0.527 -2.123; C -0.579 1.038 -1.969; H -1.385 2.602 -0.603; H 1.610 4.060 0.026; H 0.514 3.381 1.228; H 2.142 2.722 1.050; H 2.622 1.049 -1.079; H 1.030 -0.263 -2.793; H -1.461 0.690 -2.482; Br 1.465 -0.344 1.855; Br -1.907 -1.426 -0.038"}}, {"species": "Br", "name": "bromine atom", "formula": "Br", "smiles": "[Br]", "spin": "doublet", "⟨S²⟩_in_ωB97M-V": 0.752}], "notes_on_the_results": {"doubts": ["ωB97M-V's reaction energy is 43 kJ/mol below CCSD(T)'s 319 (both electronic), so the main value is unsure."]}, "run_times": ["search over shapes, conformers and spins, with the learned potential OrbMol-v2, 2 runs (16 to 17 atoms): 76 to 100 s each on 4 vCPUs (AMD EPYC).", "PBE0-D3(BJ) relaxations and vibrations, in the DFT code, 2 runs (16 to 17 atoms): 703 to 1,264 s each on 8 vCPUs (AMD EPYC).", "single points in four functionals, with PBE0's charges and bond orders, in the DFT code, 2 runs (16 to 17 atoms): 360 to 466 s each on 8 vCPUs (AMD EPYC).", "PBE0-D3(BJ) relaxations and vibrations, in the DFT code (1 atoms): 7 s on 4 vCPUs (Intel Xeon).", "single points in four functionals, with PBE0's charges and bond orders, in the DFT code (1 atoms): 12 s on 4 vCPUs (Intel Xeon).", "CCSD(T) in a triple-zeta basis, and MP2 in a quadruple-zeta one, in the DFT code, 2 runs (16 to 17 atoms): 39 to 120 s each on one H200.", "CCSD(T) in a triple-zeta basis, and MP2 in a quadruple-zeta one, in the DFT code (1 atoms): 4 s on 4 vCPUs (AMD EPYC).", "PBE0-D3(BJ) single points of the two unrelaxed fragments, in the DFT code (16 atoms): 41 s on 8 vCPUs (AMD EPYC)."]}